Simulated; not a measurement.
{"series": "Ions by the loss of F from AsFBrₙ, in the gas", "what_changes": "the number of Br ligands, n", "about": "These values are gathered from the members' own records, and the series may have further members that aren't given here. A pair of members is compared in the methods that have both. The methods disagree on it if two put it in opposite orders, each by more than any stated margin, and it's otherwise too close to tell if one is within that margin. Signs are counted likewise. A percentage is null where the mean size is within the margin. Agreement between methods doesn't show that they're right.", "quantities": [{"quantity": "the threshold at 0 K of dissociative attachment, with the electron on what is lost, in eV", "methods_and_checks": ["A threshold is the least energy that an electron has to bring for the parts at rest, with no barrier or resonance calculated, and a negative one means that the step gives out energy. Single points in PySCF, in a triple-zeta basis with diffuse functions (quadruple zeta for CCSD(T)), on ωB97X-D3(BJ) structures, with a shared spin–orbit shift and, unless the value is vertical, zero-point energy. A member may never have been made. Each ion has the lowest form that any start reached. Other isomers weren't searched for, and may lie lower. Thresholds of attachment aren't checked against measurements."], "members": [{"member": "e⁻ + AsF → As + F⁻", "ωB97M-V": 0.9, "PBE0-D3(BJ)": 0.94, "r²SCAN-D4": 1.0, "B2GP-PLYP-D3(BJ)": 0.82, "CCSD(T)": 0.76}, {"member": "e⁻ + AsFBr → AsBr + F⁻", "ωB97M-V": 1.0, "PBE0-D3(BJ)": 1.01, "r²SCAN-D4": 1.06, "B2GP-PLYP-D3(BJ)": 0.92, "CCSD(T)": 0.94}, {"member": "e⁻ + AsFBr2 → AsBr2 + F⁻", "ωB97M-V": 1.08, "PBE0-D3(BJ)": 1.07, "r²SCAN-D4": 1.12, "B2GP-PLYP-D3(BJ)": 1.02, "CCSD(T)": 1.1}], "agreement": {"margin": 0.05, "all methods": {"on_each_member's_sign": {"agree": 3, "disagree": 0}, "on_each_pair's_order": {"agree": 3, "disagree": 0}}, "PBE0-D3(BJ) against ωB97M-V": {"on_each_member's_sign": {"agree": 3, "disagree": 0}, "on_each_pair's_order": {"agree": 3, "disagree": 0}, "mean_difference": 0.0133, "mean_absolute_difference_as_percent_of_the_mean_size": 2.0, "mean_absolute_difference_in_changes_between_members_as_percent_of_their_mean_size": 27.8}, "r²SCAN-D4 against ωB97M-V": {"on_each_member's_sign": {"agree": 3, "disagree": 0}, "on_each_pair's_order": {"agree": 3, "disagree": 0}, "mean_difference": 0.0667, "mean_absolute_difference_as_percent_of_the_mean_size": 6.7, "mean_absolute_difference_in_changes_between_members_as_percent_of_their_mean_size": 33.3}, "B2GP-PLYP-D3(BJ) against ωB97M-V": {"on_each_member's_sign": {"agree": 3, "disagree": 0}, "on_each_pair's_order": {"agree": 3, "disagree": 0}, "mean_difference": -0.0733, "mean_absolute_difference_as_percent_of_the_mean_size": 7.4, "mean_absolute_difference_in_changes_between_members_as_percent_of_their_mean_size": 11.1}, "CCSD(T) against ωB97M-V": {"on_each_member's_sign": {"agree": 3, "disagree": 0}, "on_each_pair's_order": {"agree": 3, "disagree": 0}, "mean_difference": -0.06, "mean_absolute_difference_as_percent_of_the_mean_size": 7.4, "mean_absolute_difference_in_changes_between_members_as_percent_of_their_mean_size": 88.9}}}, {"quantity": "the threshold at 0 K of dissociative ionisation, in eV", "methods_and_checks": ["A threshold is the least energy that an electron has to bring for the parts at rest, with no barrier or resonance calculated, and a negative one means that the step gives out energy. Single points in PySCF, in a triple-zeta basis with diffuse functions (quadruple zeta for CCSD(T)), on ωB97X-D3(BJ) structures, with a shared spin–orbit shift and, unless the value is vertical, zero-point energy. A member may never have been made. Each ion has the lowest form that any start reached. Other isomers weren't searched for, and may lie lower. The check that follows covers only the members that are marked as within it. On 16 measured thresholds of dissociative ionisation (of halomethanes, three hydrides and three carbonyls), ωB97M-V is off by a mean of 0.25 eV (2.1%), which passes the limit of 3% that was set beforehand, as do its trends."], "members": [{"member": "e⁻ + AsF → As⁺ + F + 2 e⁻", "note": "One determinant may give only part of the spin–orbit lowering of the free As⁺, so thresholds that produce it may be too high.", "ωB97M-V": 13.84, "PBE0-D3(BJ)": 13.98, "r²SCAN-D4": 14.26, "B2GP-PLYP-D3(BJ)": 13.85, "CCSD(T)": 13.9}, {"member": "e⁻ + AsFBr → AsBr⁺ + F + 2 e⁻", "ωB97M-V": 13.03, "PBE0-D3(BJ)": 13.01, "r²SCAN-D4": 13.18, "B2GP-PLYP-D3(BJ)": 12.97, "CCSD(T)": 13.02}, {"member": "e⁻ + AsFBr2 → AsBr2⁺ + F + 2 e⁻", "ωB97M-V": 12.83, "PBE0-D3(BJ)": 12.7, "r²SCAN-D4": 12.81, "B2GP-PLYP-D3(BJ)": 12.72, "CCSD(T)": 12.82}], "agreement": {"margin": 0.05, "all methods": {"on_each_member's_sign": {"agree": 3, "disagree": 0}, "on_each_pair's_order": {"agree": 3, "disagree": 0}}, "PBE0-D3(BJ) against ωB97M-V": {"on_each_member's_sign": {"agree": 3, "disagree": 0}, "on_each_pair's_order": {"agree": 3, "disagree": 0}, "mean_difference": -0.00333, "mean_absolute_difference_as_percent_of_the_mean_size": 0.7, "mean_absolute_difference_in_changes_between_members_as_percent_of_their_mean_size": 26.7}, "r²SCAN-D4 against ωB97M-V": {"on_each_member's_sign": {"agree": 3, "disagree": 0}, "on_each_pair's_order": {"agree": 3, "disagree": 0}, "mean_difference": 0.183, "mean_absolute_difference_as_percent_of_the_mean_size": 1.5, "mean_absolute_difference_in_changes_between_members_as_percent_of_their_mean_size": 43.6}, "B2GP-PLYP-D3(BJ) against ωB97M-V": {"on_each_member's_sign": {"agree": 3, "disagree": 0}, "on_each_pair's_order": {"agree": 3, "disagree": 0}, "mean_difference": -0.0533, "mean_absolute_difference_as_percent_of_the_mean_size": 0.5, "mean_absolute_difference_in_changes_between_members_as_percent_of_their_mean_size": 11.9}, "CCSD(T) against ωB97M-V": {"on_each_member's_sign": {"agree": 3, "disagree": 0}, "on_each_pair's_order": {"agree": 3, "disagree": 0}, "mean_difference": 0.0133, "mean_absolute_difference_as_percent_of_the_mean_size": 0.2, "mean_absolute_difference_in_changes_between_members_as_percent_of_their_mean_size": 6.9}}}, {"quantity": "the threshold at 0 K of dissociative attachment, with the electron on what remains, in eV", "methods_and_checks": ["A threshold is the least energy that an electron has to bring for the parts at rest, with no barrier or resonance calculated, and a negative one means that the step gives out energy. Single points in PySCF, in a triple-zeta basis with diffuse functions (quadruple zeta for CCSD(T)), on ωB97X-D3(BJ) structures, with a shared spin–orbit shift and, unless the value is vertical, zero-point energy. A member may never have been made. Each ion has the lowest form that any start reached. Other isomers weren't searched for, and may lie lower. Thresholds of attachment aren't checked against measurements."], "members": [{"member": "e⁻ + AsF → As⁻ + F", "ωB97M-V": 3.43, "PBE0-D3(BJ)": 3.37, "r²SCAN-D4": 3.44, "B2GP-PLYP-D3(BJ)": 3.46, "CCSD(T)": 3.39}, {"member": "e⁻ + AsFBr → AsBr⁻ + F", "ωB97M-V": 2.93, "PBE0-D3(BJ)": 2.91, "r²SCAN-D4": 3.04, "B2GP-PLYP-D3(BJ)": 2.96, "CCSD(T)": 2.9}, {"member": "e⁻ + AsFBr2 → AsBr2⁻ + F", "note": "The methods disagree on the spin of AsBr2⁻: the triplet is lower in PBE0-D3(BJ) and r²SCAN-D4, by up to 0.12 eV. The relaxed AsBr2⁻ is taken as the singlet in every method.", "ωB97M-V": 2.51, "PBE0-D3(BJ)": 2.5, "r²SCAN-D4": 2.67, "B2GP-PLYP-D3(BJ)": 2.53, "CCSD(T)": 2.5}], "agreement": {"margin": 0.05, "all methods": {"on_each_member's_sign": {"agree": 3, "disagree": 0}, "on_each_pair's_order": {"agree": 3, "disagree": 0}}, "PBE0-D3(BJ) against ωB97M-V": {"on_each_member's_sign": {"agree": 3, "disagree": 0}, "on_each_pair's_order": {"agree": 3, "disagree": 0}, "mean_difference": -0.03, "mean_absolute_difference_as_percent_of_the_mean_size": 1.0, "mean_absolute_difference_in_changes_between_members_as_percent_of_their_mean_size": 5.4}, "r²SCAN-D4 against ωB97M-V": {"on_each_member's_sign": {"agree": 3, "disagree": 0}, "on_each_pair's_order": {"agree": 3, "disagree": 0}, "mean_difference": 0.0933, "mean_absolute_difference_as_percent_of_the_mean_size": 3.2, "mean_absolute_difference_in_changes_between_members_as_percent_of_their_mean_size": 16.3}, "B2GP-PLYP-D3(BJ) against ωB97M-V": {"on_each_member's_sign": {"agree": 3, "disagree": 0}, "on_each_pair's_order": {"agree": 3, "disagree": 0}, "mean_difference": 0.0267, "mean_absolute_difference_as_percent_of_the_mean_size": 0.9, "mean_absolute_difference_in_changes_between_members_as_percent_of_their_mean_size": 1.1}, "CCSD(T) against ωB97M-V": {"on_each_member's_sign": {"agree": 3, "disagree": 0}, "on_each_pair's_order": {"agree": 3, "disagree": 0}, "mean_difference": -0.0267, "mean_absolute_difference_as_percent_of_the_mean_size": 0.9, "mean_absolute_difference_in_changes_between_members_as_percent_of_their_mean_size": 3.3}}}]}